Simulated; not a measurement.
{"formula": "KLi6ZrO6", "space_group": "R-3m", "property": "optical response and colour of a metal", "method": {"name": "r²SCAN", "program": "dft", "known_error": "In our tests on 21 metals, its reflectance near 633 nm missed the measured one by 4 percentage points in the median, but by 19 to 28 in copper, TiN and AuAl₂, and in an earlier test by 38 in VN."}, "notes": ["The spectrum is that of independent particles, without local fields or spin–orbit coupling. The free electrons' damping isn't calculated, but taken as 0.1 eV. The transitions between bands are smeared by 0.1 eV, and their lifetimes, which would smooth peaks and dips, are left out.", "A reflectance is a flat surface's at normal incidence, and the colour is that of its mirror reflection in daylight. They and ε are means over polarisations. The film is free-standing and has that mean ε, and the sunlight is AM1.5G. The sphere is far smaller than the wavelength, and a value for a range is a mean over photon energy. The dip is the lowest clear local minimum from 390 to 750 nm, and its place is only rough.", "These are the figures of the magnetic order that is given, and can change much with that order. The plasma energy and colour can be far off if the moments are false.", "The lowest plasmon is taken as the first energy at which ε₁ rises through zero with an ε₂ under 2, or under 5 if that zero is sharp. The strongest peak of energy loss can lie far higher."], "caution": "The crystal's structure or ground state is in some doubt; see the notes after the results.", "structure": {"cell": {"a": 8.342, "c": 7.274}, "sites": [["K", "3a", 0, 0, 0], ["Li", "18g", 0.3453, 0, 0.5], ["Zr", "3b", 0, 0, 0.5], ["O", "18h", 0.1245, 0.8755, 0.653]], "relaxed_in": "r²SCAN", "starting_structure": "a calculated one from the Open Quantum Materials Database"}, "values": {"unscreened_plasma_energy_of_free_electrons_eV": 1.6, "least_unscreened_plasma_energy_over_polarisations_eV": 1.46, "polarisation_of_plasmon_and_onset": "along c", "lowest_plasmon_eV": 1.69, "interband_onset_eV": null, "width_of_clear_window_above_plasmon_eV": 4.63, "reflectance_percent": {"450 nm": 4, "550 nm": 4, "633 nm": 2, "650 nm": 2}, "permittivity_at_633_nm": {"ε1": 1.6, "ε2": 0.35}, "dip_in_reflectance": {"wavelength_nm": 660, "reflectance_percent": 2}, "interband_ε2": {"0.5 eV": 14, "0.75 eV": 4.7, "1 eV": 1.3, "1.25 eV": 0.87, "1.5 eV": 0.56, "2 eV": 0.32, "3 eV": 0.3, "5 eV": 0.0}, "colour_CIELAB": {"L*": 23, "a*": -10, "b*": -2, "C*": 10}, "sunlight_absorbed_by_an_opaque_piece_percent": 76, "daylight_through_a_10_nm_film_percent": 95, "width_of_hyperbolic_range_eV": 0.1, "absorption_of_a_small_sphere_in_water_um2_per_um3": {"400 to 700 nm": 3.7, "700 to 1350 nm": 22}, "mean_interband_ε2_from_800_to_2500_nm": 3.2}, "ground_state": {"method": "r²SCAN", "program": "dft", "energy_above_hull_meV_per_atom": 50, "magnetic_order": "ferromagnetic"}, "notes_on_the_results": {"notes": ["The free electrons' plasma energy is 1.60 eV (1.5 across c and 1.9 along c). The plasmon is given for light polarised along c, where the crystal conducts best. With the transitions between bands, the lowest plasmon lies at 1.69 eV, where that polarisation's ε₁ rises through zero and ε₂, with the free electrons' part, is 0.23. By axis, the lowest plasmons are: 1.33 eV across c and 1.69 eV along c.", "Up to 8 eV, the mean ε₂ of the transitions between bands has local peaks of 0.70 at 2.5 eV and 4.0 at 6.9 eV. For light polarised along c, the ε₂ of the transitions between bands is already over 1 at 0.3 eV, the lowest energy that is looked at, so no onset is given. But it falls under 1 higher up. Counting only energies below 5 eV, it stays there longest from 1.15 eV, and that stretch ends at 6.33 eV. It stays under 1 from the plasmon up to 6.33 eV, which is a clear window of 4.63 eV.", "At 633 nm, depending on the polarisation, it reflects 3% across c and 0% along c, a contrast of 3 points.", "Between 0.5 and 5 eV, a small sphere of it in water absorbs with its most prominent peak at 1.01 eV, where its cross-section for each volume is 57 μm² per μm³ and ε is −2.9 + 1.4i for the polarisation that absorbs most. The sphere's plasmon needs ε₁ near −3.5 and a small ε₂.", "From 1.50 eV to 1.60 eV the crystal is hyperbolic: ε₁ is negative for one polarisation and positive for another, and in both larger in size than ε₂. The loss matters least at 1.53 eV, where ε is 0.75 + 0.60i across c and −0.70 + 0.57i along c. Its lower end is set by the positive ε₁, and just beyond it ε is 0.61 + 0.65i across c. Its upper end is set by the negative ε₁, and just beyond it ε is −0.37 + 0.38i along c.", "The remaining notes are on the crystal's structure and ground state.", "DFT often gives a metal weak moments that the real one lacks, so this one's may not be real.", "The ground state's Fermi level lies about 0.3 eV below a gap of about 5.1 eV, with 1 hole between them for every 14 atoms. The crystal's carriers and moments are those of holes in its anions' p bands. A functional without exact exchange spreads such holes too far, and so can a hybrid on the same symmetric structure. A real crystal would probably trap them, on single anions or in bonds between two, and not be a magnetic metal."]}, "run_times": {"this_property": ["r²SCAN single point with independent-particle optics (14 atoms, 9×9×9 k-mesh, 93 bands, k·p interpolation between the k-points, spin-polarised): 54 s on 16 vCPUs (Intel Xeon)."]}}